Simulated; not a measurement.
{"formula": "FeAsTe", "space_group": "P2_1", "property": "electric field gradients and quadrupole couplings", "method": {"name": "r²SCAN", "program": "dft", "known_error": "In our tests on 74 crystals, 83 quadrupole couplings of various elements lay typically 10% from the measured ones, and within 25% four times in five, though small ones can be far off."}, "notes": ["The gradients are for atoms at rest. Vzz is the tensor's principal value of largest size. A coupling is the size of eQVzz/h, for the isotope's tabulated quadrupole moment Q (Stone, IAEA, INDC(NDS)-0833, 2021). A site's number counts its element's sites in the structure's order.", "Spin–orbit coupling is left out, which can move the gradients at and beside Te. In our tests it moved some heavy elements' by next to nothing, and Bi's in Bi₂Se₃ by over half."], "caution": "Some of these results are doubtful; see the notes after them.", "values": {"sites": {"Fe1": {"Vzz_1e21_V_per_m2": -4.25, "asymmetry": 0.9}, "Fe2": {"Vzz_1e21_V_per_m2": -4.66, "asymmetry": 0.82}, "As1": {"Vzz_1e21_V_per_m2": -20.3, "asymmetry": 0.84, "Vzz_axis": "at 38° to its shortest bond (to Fe)", "isotope": "75As", "quadrupole_coupling_size_MHz": 152, "highest_NQR_line_MHz": 84.8}, "As2": {"Vzz_1e21_V_per_m2": 19.7, "asymmetry": 0.45, "Vzz_axis": "towards a neighbouring Te", "isotope": "75As", "quadrupole_coupling_size_MHz": 148, "highest_NQR_line_MHz": 76.6}, "Te1": {"Vzz_1e21_V_per_m2": -19.4, "asymmetry": 0.05}, "Te2": {"Vzz_1e21_V_per_m2": 12.6, "asymmetry": 0.75}}}, "structure": {"cell": {"a": 6.184, "b": 6.108, "c": 6.241, "beta": 113.7}, "sites": [["Fe", "2a", 0.2188, 0, 0.4703], ["Fe", "2a", 0.2324, 0.5022, 0.953], ["As", "2a", 0.1463, 0.6516, 0.5842], ["As", "2a", 0.3545, 0.1451, 0.871], ["Te", "2a", 0.1577, 0.871, 0.0768], ["Te", "2a", 0.3511, 0.3747, 0.3798]], "relaxed_in": "r²SCAN", "starting_structure": "a calculated one from the Alexandria database"}, "ground_state": {"method": "r²SCAN", "program": "dft", "energy_above_hull_meV_per_atom": 78, "magnetic_order": "none"}, "notes_on_the_results": {"notes": ["By Löwdin's projections, As1's p orbital along the axis of Vzz holds 1.32 electrons, and the two across it 1.09 each on average; As2's p orbital along the axis of Vzz holds 1.00 electrons, and the two across it 1.26 each on average. These counts move charge from anions to cations, so they compare only between sites with like neighbours, and to about 0.03 electron. In our tests such counts followed large changes of a gradient, but not always those of about 10%.", "Where the asymmetry is near 1, Vzz's sign and axis say little.", "The remaining notes are on the crystal's structure and ground state.", "The crystal lies 78 meV per atom above another structure of this formula, one from the Materials Project in space group P2_1/c.", "Without spin–orbit coupling, a narrow gap in r²SCAN of a compound of Sb, Te, Hg or Tl can be too wide as well as too narrow."]}, "run_times": {"this_property": ["r²SCAN single point with electric field gradients (12 atoms, 180 k-points): 61 s on 4 vCPUs (AMD EPYC).", "r²SCAN single point (12 atoms, 180 k-points): 80 s on 4 vCPUs (AMD EPYC).", "Together these used 9.4 vCPU-minutes."]}}